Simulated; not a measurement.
{"formula": "KIn3Cr2O8(OH)6", "space_group": "R-3m", "property": "infrared spectrum", "method": {"name": "r²SCAN, from the harmonic vibrations at Γ and the Born charges", "program": "dft", "known_error": "In our tests of r²SCAN on 200 measured infrared and Raman lines of 41 crystals, half of the frequencies were within 1.6% and nine in ten within 7%, soft ones worst, but no intensity was compared with a measurement."}, "notes": ["By symmetry, the optical modes are 8A1g + 11Eg, seen in Raman spectra alone; 10A2u + 14Eu, seen in infrared spectra alone; and 4A1u + 3A2g, seen in neither.", "Only a few kinds of bond are examined in naming a mode's motion, so it may also stretch others.", "The lines are at their harmonic, transverse frequencies. Stability away from Γ wasn't calculated. Intensities are areas, averaged over directions and for a mole of the formula as it's written. A relative one has the largest as 100, and is null where symmetry forbids the line. Brackets give the direction of the field that is absorbed. Only the main shares of the kinetic energy are given.", "Harmonic stretches of bonds to H lie several per cent above the real ones.", "The remaining notes are on the crystal's structure and ground state.", "In a chromate or an alkali metal's vanadate, the gap in r²SCAN can be too wide, as four were by 15 to 23% in our tests."], "caution": "Some of these results are doubtful; see the notes after them.", "structure": {"cell": {"a": 7.824, "c": 17.673}, "sites": [["K", "3a", 0, 0, 0], ["In", "9d", 0.5, 0, 0.5], ["Cr", "6c", 0, 0, 0.3169], ["O", "6c", 0, 0, 0.4087], ["O", "18h", 0.1139, 0.8861, 0.7157], ["O", "18h", 0.127, 0.873, 0.1327], ["H", "18h", 0.1385, 0.8615, 0.5519]], "relaxed_in": "r²SCAN", "starting_structure": "a calculated one from the Materials Cloud three-dimensional crystals database, as copied in the data set Massive Atomic Diversity"}, "values": {"infrared_active_lines": 24, "strongest_line_cm-1": 898, "its_intensity_km_per_mol": 3627, "total_intensity_km_per_mol": 16136, "highest_polar_longitudinal_frequency_cm-1": 3623, "lines": [{"frequency_cm-1": 67, "symmetry": "Eu (⊥ c)", "relative_intensity": 1, "raman_active": false, "kinetic_energy": "K 49%, In 33%"}, {"frequency_cm-1": 70, "symmetry": "A1u", "relative_intensity": null, "raman_active": false, "kinetic_energy": "In 73%, O 25%"}, {"frequency_cm-1": 97, "symmetry": "Eg", "relative_intensity": null, "raman_active": true, "kinetic_energy": "O 56%, Cr 44%"}, {"frequency_cm-1": 98, "symmetry": "Eu (⊥ c)", "relative_intensity": 4, "raman_active": false, "kinetic_energy": "In 35%, O 32%, K 28%"}, {"frequency_cm-1": 103, "symmetry": "A2g", "relative_intensity": null, "raman_active": false, "kinetic_energy": "O 100%"}, {"frequency_cm-1": 111, "symmetry": "Eu (⊥ c)", "relative_intensity": 1, "raman_active": false, "kinetic_energy": "In 37%, O 30%, Cr 19%"}, {"frequency_cm-1": 134, "symmetry": "A1u", "relative_intensity": null, "raman_active": false, "kinetic_energy": "O 83%, In 17%"}, {"frequency_cm-1": 136, "symmetry": "Eu (⊥ c)", "relative_intensity": 2, "raman_active": false, "kinetic_energy": "In 71%, O 25%"}, {"frequency_cm-1": 148, "symmetry": "A2u (∥ c)", "relative_intensity": 0, "raman_active": false, "kinetic_energy": "K 77%"}, {"frequency_cm-1": 164, "symmetry": "Eg", "relative_intensity": null, "raman_active": true, "kinetic_energy": "O 95%", "motion": "shifts OH groups"}, {"frequency_cm-1": 189, "symmetry": "Eu (⊥ c)", "relative_intensity": 7, "raman_active": false, "kinetic_energy": "O 86%", "motion": "shifts OH groups"}, {"frequency_cm-1": 190, "symmetry": "A2u (∥ c)", "relative_intensity": 8, "raman_active": false, "kinetic_energy": "O 58%, In 27%", "motion": "shifts OH groups"}, {"frequency_cm-1": 194, "symmetry": "A1g", "relative_intensity": null, "raman_active": true, "kinetic_energy": "O 51%, Cr 48%"}, {"frequency_cm-1": 194, "symmetry": "Eg", "relative_intensity": null, "raman_active": true, "kinetic_energy": "O 100%"}, {"frequency_cm-1": 222, "symmetry": "Eu (⊥ c)", "relative_intensity": 4, "raman_active": false, "kinetic_energy": "O 75%, In 24%"}, {"frequency_cm-1": 223, "symmetry": "A2u (∥ c)", "relative_intensity": 9, "raman_active": false, "kinetic_energy": "In 45%, O 33%, Cr 16%"}, {"frequency_cm-1": 236, "symmetry": "A1g", "relative_intensity": null, "raman_active": true, "kinetic_energy": "O 91%", "motion": "shifts OH groups"}, {"frequency_cm-1": 251, "symmetry": "A2u (∥ c)", "relative_intensity": 2, "raman_active": false, "kinetic_energy": "In 48%, O 32%, Cr 19%"}, {"frequency_cm-1": 313, "symmetry": "Eg", "relative_intensity": null, "raman_active": true, "kinetic_energy": "O 93%", "motion": "shifts OH groups"}, {"frequency_cm-1": 357, "symmetry": "Eu (⊥ c)", "relative_intensity": 0, "raman_active": false, "kinetic_energy": "O 87%"}, {"frequency_cm-1": 368, "symmetry": "Eg", "relative_intensity": null, "raman_active": true, "kinetic_energy": "O 98%"}, {"frequency_cm-1": 369, "symmetry": "A1g", "relative_intensity": null, "raman_active": true, "kinetic_energy": "O 91%", "motion": "shifts OH groups"}, {"frequency_cm-1": 386, "symmetry": "Eu (⊥ c)", "relative_intensity": 14, "raman_active": false, "kinetic_energy": "O 68%, In 24%"}, {"frequency_cm-1": 392, "symmetry": "A2u (∥ c)", "relative_intensity": 4, "raman_active": false, "kinetic_energy": "O 78%, In 16%", "motion": "shifts OH groups"}, {"frequency_cm-1": 399, "symmetry": "Eg", "relative_intensity": null, "raman_active": true, "kinetic_energy": "O 79%, Cr 16%"}, {"frequency_cm-1": 407, "symmetry": "A2g", "relative_intensity": null, "raman_active": false, "kinetic_energy": "O 92%", "motion": "shifts OH groups"}, {"frequency_cm-1": 414, "symmetry": "Eu (⊥ c)", "relative_intensity": 3, "raman_active": false, "kinetic_energy": "O 82%"}, {"frequency_cm-1": 424, "symmetry": "A2u (∥ c)", "relative_intensity": 2, "raman_active": false, "kinetic_energy": "O 91%"}, {"frequency_cm-1": 433, "symmetry": "A1g", "relative_intensity": null, "raman_active": true, "kinetic_energy": "O 93%"}, {"frequency_cm-1": 521, "symmetry": "Eu (⊥ c)", "relative_intensity": 33, "raman_active": false, "kinetic_energy": "O 84%", "motion": "shifts OH groups"}, {"frequency_cm-1": 524, "symmetry": "A2u (∥ c)", "relative_intensity": 30, "raman_active": false, "kinetic_energy": "H 97%", "motion": "turns OH groups"}, {"frequency_cm-1": 528, "symmetry": "Eg", "relative_intensity": null, "raman_active": true, "kinetic_energy": "H 68%, O 32%", "motion": "turns OH groups"}, {"frequency_cm-1": 540, "symmetry": "A1u", "relative_intensity": null, "raman_active": false, "kinetic_energy": "O 83%", "motion": "shifts OH groups"}, {"frequency_cm-1": 555, "symmetry": "Eg", "relative_intensity": null, "raman_active": true, "kinetic_energy": "O 65%, H 31%", "motion": "shifts OH groups"}, {"frequency_cm-1": 612, "symmetry": "Eu (⊥ c)", "relative_intensity": 2, "raman_active": false, "kinetic_energy": "H 93%", "motion": "turns OH groups"}, {"frequency_cm-1": 688, "symmetry": "A1g", "relative_intensity": null, "raman_active": true, "kinetic_energy": "H 92%", "motion": "turns OH groups"}, {"frequency_cm-1": 898, "symmetry": "Eu (⊥ c)", "relative_intensity": 100, "raman_active": false, "kinetic_energy": "O 66%, Cr 32%", "motion": "stretches Cr–O"}, {"frequency_cm-1": 905, "symmetry": "Eg", "relative_intensity": null, "raman_active": true, "kinetic_energy": "O 66%, Cr 31%", "motion": "stretches Cr–O"}, {"frequency_cm-1": 915, "symmetry": "A2u (∥ c)", "relative_intensity": 7, "raman_active": false, "kinetic_energy": "O 98%", "motion": "stretches Cr–O"}, {"frequency_cm-1": 915, "symmetry": "A1g", "relative_intensity": null, "raman_active": true, "kinetic_energy": "O 98%", "motion": "stretches Cr–O"}, {"frequency_cm-1": 942, "symmetry": "A2u (∥ c)", "relative_intensity": 50, "raman_active": false, "kinetic_energy": "O 66%, Cr 34%", "motion": "stretches Cr–O"}, {"frequency_cm-1": 958, "symmetry": "A1g", "relative_intensity": null, "raman_active": true, "kinetic_energy": "O 66%, Cr 31%", "motion": "stretches Cr–O"}, {"frequency_cm-1": 979, "symmetry": "A2g", "relative_intensity": null, "raman_active": false, "kinetic_energy": "H 92%", "motion": "turns OH groups"}, {"frequency_cm-1": 1026, "symmetry": "A1u", "relative_intensity": null, "raman_active": false, "kinetic_energy": "H 91%", "motion": "turns OH groups"}, {"frequency_cm-1": 1040, "symmetry": "Eu (⊥ c)", "relative_intensity": 14, "raman_active": false, "kinetic_energy": "H 91%", "motion": "turns OH groups"}, {"frequency_cm-1": 1052, "symmetry": "Eg", "relative_intensity": null, "raman_active": true, "kinetic_energy": "H 90%", "motion": "turns OH groups"}, {"frequency_cm-1": 3590, "symmetry": "Eg", "relative_intensity": null, "raman_active": true, "kinetic_energy": "H 94%", "motion": "stretches O–H"}, {"frequency_cm-1": 3591, "symmetry": "Eu (⊥ c)", "relative_intensity": 82, "raman_active": false, "kinetic_energy": "H 94%", "motion": "stretches O–H"}, {"frequency_cm-1": 3605, "symmetry": "A2u (∥ c)", "relative_intensity": 68, "raman_active": false, "kinetic_energy": "H 94%", "motion": "stretches O–H"}, {"frequency_cm-1": 3608, "symmetry": "A1g", "relative_intensity": null, "raman_active": true, "kinetic_energy": "H 94%", "motion": "stretches O–H"}]}, "ground_state": {"method": "r²SCAN", "program": "dft", "energy_above_hull_meV_per_atom": 0, "magnetic_order": "none"}, "notes_on_the_results": {"notes": ["The second strongest line, at 3591 cm⁻¹, is 82% as strong as the strongest, so a small error could make them change places.", "The Born charges, as means over directions and each element's atoms, are 1.33 for K, 3.46 for In, 3.06 for Cr, −1.49 for O and 0.50 for H. A line's dipole needn't follow from the mean Born charges, since their principal values run from 2.85 to 4.19 for In, from −3.06 to −0.60 for O and from 0.28 to 0.92 for H."]}, "run_times": {"this_property": ["r²SCAN DFPT Γ-point phonons, permittivity and Born charges with their ground state (26 atoms, 4×4×4 k-mesh, further k-points of its own for the field's response): 46 s on 16 vCPUs (AMD EPYC)."]}}